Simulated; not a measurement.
{"formula": "TlNpTiCl6", "space_group": "P-31c", "property": "relaxed structure and formation energy", "method": {"name": "r²SCAN+U (U = 1 eV on Np and 1.4 eV on Ti)", "program": "dft", "known_error": "On 18 oxides and halides of Np and Pu in our tests, each left out of the fit of its elements' energies, it missed measured formation enthalpies by 0.04 eV per atom on average, but, partly against estimated enthalpies, it put some halides 0.05 to 0.27 too low."}, "notes": ["A learned potential took the relaxation's first steps, and DFT finished it. No distortion of lower symmetry was looked for, except any that an order of spins or orbitals brings, so the crystal may be unstable against one.", "The values with spin–orbit coupling rest on a further run, with no atom moved and the spins started along c. All the others leave it out.", "The hull is built from a list of measured and predicted phases of these elements, in the same method. Most of those were relaxed by a learned potential and then loosely by DFT, which in a few left the potential's cell as it was.", "The energies of the metals with a U, and of O₂, F₂ and Cl₂, each have a shift that is fitted to measured formation enthalpies.", "In our tests on halides, partly against estimated enthalpies, the method favoured trivalent Np too much, by up to 0.25 eV per atom, which bears on the energy above the hull.", "The formation energy is relative to hcp Tl, Np's fitted energy, Ti's fitted energy and Cl₂'s fitted energy.", "Our list of phases has no other structure of this formula, so none was compared.", "The moments on neptunium are the spins alone, without the orbital moment, which opposes the spin and is usually as large or larger. The real moments on neptunium, and their order, may be quite different, or they may vanish.", "Neptunium has no stable isotope, so this crystal is radioactive.", "The formation energy isn't corrected for spin–orbit coupling.", "In our tests on five chlorides and bromides, the gap in r²SCAN with a U was up to 1.5 eV too narrow.", "r²SCAN+U can choose the wrong magnetic order, or give one to a crystal that really has none."], "caution": "Some of these results are doubtful; see the notes after them.", "values": {"formation_energy_eV_per_atom": -1.942, "energy_above_hull_meV_per_atom": 50, "band_gap_eV": 1.99, "gap_is_direct": true, "least_direct_gap_eV": 1.99, "density_g_per_cm3": 4.03, "volume_Å3_per_atom": 32.15, "magnetic_order": "antiferromagnetic", "kind_of_order_is_decided_in_this_method": false, "net_moment_μB_per_formula_unit": 0.0, "band_gap_with_spin_orbit_eV": 2.09, "dimensions_of_bonding": 3, "is_polar": false, "nearest_neighbours_Å": {"Ti–Cl": 2.58, "Np–Cl": 2.76, "Tl–Cl": 3.21}, "neighbours": {"Tl": "6 Cl at 3.21 Å [TlCl₆ octahedron, angles 86 to 94°]", "Np": "6 Cl at 2.76 Å [NpCl₆ octahedron, angles 79 to 94°]", "Ti": "6 Cl at 2.58 Å [TiCl₆ octahedron, angles 86 to 93°]", "Cl": "1 Ti at 2.58 Å, 1 Np at 2.76 Å and 1 Tl at 3.21 Å"}, "lowest_mixture_of_other_formulas": [{"formula": "Tl2NpCl5", "space_group": "Pnma", "share_of_atoms": 0.444, "formation_energy_eV_per_atom": -1.848, "structure_is_from": "Alexandria"}, {"formula": "TiCl2", "space_group": "P-3m1", "share_of_atoms": 0.333, "formation_energy_eV_per_atom": -1.872, "structure_is_from": "the Materials Project"}, {"formula": "NpCl3", "space_group": "P6_3/m", "share_of_atoms": 0.222, "formation_energy_eV_per_atom": -2.461, "structure_is_from": "the Materials Project"}], "energy_above_that_mixture_meV_per_atom": 50}, "structure": {"cell": {"a": 6.94, "c": 13.874}, "sites": [["Tl", "2b", 0, 0, 0], ["Np", "2c", "1/3", "2/3", 0.25], ["Ti", "2d", "2/3", "1/3", 0.25], ["Cl", "12i", 0.0202, 0.3723, 0.6433]], "relaxed_in": "r²SCAN+U (U = 1 eV on Np and 1.4 eV on Ti)", "before_relaxation": {"source": "a calculated one from the Alexandria database", "space_group": "P-31c", "cell": {"a": 6.688, "c": 14.79}, "sites": [["Tl", "2b", 0, 0, 0], ["Np", "2c", "1/3", "2/3", 0.25], ["Ti", "2d", "2/3", "1/3", 0.25], ["Cl", "12i", 0.0268, 0.3687, 0.6491]]}}, "notes_on_the_results": {"notes": ["Through its 6 Cl, Tl shares corners with 6 Np and 6 Ti. Through its 6 Cl, Np shares edges with 3 Ti, and corners with 6 Tl. Through its 6 Cl, Ti shares edges with 3 Np, and corners with 6 Tl.", "The magnetic order is undecided, since the lowest states are too close to rank with confidence.", "The gap depends on the order: in r²SCAN+U and on the same k-points, another state, with a net moment of 2.0 μB per formula unit, has a gap that is 0.05 eV narrower.", "An order of the f orbitals strains the crystal by up to 1.0% and shifts atoms by up to 0.06 Å, which is averaged out in the structure that is given.", "Occupations of the f and d shells' natural orbitals, out of 1 for each spin, with U = 1 eV on Np and 1.4 eV on Ti: Np, majority 1.00 × 3, 0.99, 0.04, 0.03, 0.01 and minority 0.04 × 2, 0.03, 0.01 × 3, 0.00; Ti, majority 0.98 × 2, 0.13 × 2, 0.04 and minority 0.12 × 2, 0.04, 0.03 × 2. These 5f orbitals are found without spin–orbit coupling, which would mix them, so the real states are combinations of them.", "The electrons with a U may settle in several states, and this is the lowest that a search found in this cell. The orbitals with a U have less symmetry than the starting structure, and the atoms were free to follow. An order of f orbitals can distort a crystal far more here than it really does.", "The band gap is direct, at M. The valence bands are as high at L, to within 0.01 eV. The conduction bands are as low at a point near k = (0.25, 0.23, 0.33), to within 0.01 eV. Here k is in the reciprocal axes of the conventional cell."]}, "run_times": {"relaxation_and_ground_state": ["The learned potential PET-OMat, first guess at the structure, which DFT may not use (18 atoms): 8 s on 4 vCPUs (Intel Xeon).", "r²SCAN+U single point, 15 runs (18 atoms, spin-polarised): from 86 s (8 k-points, light settings) to 8.8 min (32 k-points) on 4 vCPUs (Intel Xeon), summing to 65 min.", "r²SCAN+U single point, 16 runs (spin-polarised, light settings): from 37 s (18 atoms, 24 k-points) to 3.0 min (36 atoms, 12 k-points) on 16 vCPUs (Intel Xeon), summing to 28 min.", "r²SCAN+U search for the lowest filling of the orbitals, 3 runs (18 atoms, 9 k-points, spin-polarised, light settings): 3.9 to 17 min each on 4 vCPUs (Intel Xeon), summing to 31 min.", "r²SCAN+U relaxation, 6 runs (18 atoms, spin-polarised): from 1.8 min (16 k-points, 2 steps) to 12 min (32 k-points, 12 steps) on 16 vCPUs (Intel Xeon), summing to 39 min.", "r²SCAN+U single point with band energies, 3 runs (18 atoms, spin-polarised): from 67 s (12 k-points, bands at 12 k-points) to 3.7 min (75 k-points, bands at 66 k-points) on 16 vCPUs (Intel Xeon), summing to 7.4 min.", "r²SCAN+U+SOC single point with band energies (18 atoms, 12 k-points, bands at 12 k-points): 4.4 min on 16 vCPUs (Intel Xeon).", "Together these used 27 vCPU-hours."]}}